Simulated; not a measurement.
{"formula": "Nb5GaGe2", "space_group": "I4/mcm", "property": "relaxed structure and formation energy", "method": {"name": "r²SCAN", "program": "dft", "known_error": "On alloys and other crystals with few anions or none in our tests, it missed measured formation enthalpies by 0.05 eV per atom and volumes by 1.5% on average. Its competing phases and elements may have used any of our builds. Put on one zero, their energies agreed within 0.13 meV per atom in nine of ten, but about one magnetic run in fifty ended in another state."}, "notes": ["A learned potential took the relaxation's first steps, and DFT finished it. No distortion of lower symmetry was looked for, except any that an order of spins or orbitals brings, so the crystal may be unstable against one.", "The hull is built from a list of measured and predicted phases of these elements, in the same method. Most of those were relaxed by a learned potential and then loosely by DFT, which in a few left the potential's cell as it was.", "In our tests the cohesive energies of 22 transition metals missed by 0.4 eV per atom on average, and a compound carries its elements' errors in proportion.", "The states at the Fermi level are averaged over about 0.1 eV.", "A label such as Nb1 counts that element's sites, in the structure's order.", "The formation energy is relative to bcc Nb, α-Ga and diamond Ge."], "values": {"formation_energy_eV_per_atom": -0.521, "energy_above_hull_meV_per_atom": 0, "cohesive_energy_eV_per_atom": 5.87, "band_gap_eV": 0.0, "states_at_fermi_level_per_eV_per_atom": 0.27, "unenhanced_sommerfeld_coefficient_mJ_per_K2_per_mol_of_atoms": 0.63, "density_g_per_cm3": 8.35, "volume_Å3_per_atom": 16.89, "magnetic_order": "none", "dimensions_of_bonding": 3, "is_polar": false, "nearest_neighbours_Å": {"Ge–Ge": 2.54, "Nb–Ge": 2.61, "Nb–Ga": 2.77}, "neighbours": {"Nb1": "4 Ge at 2.61 Å, 2 Ga at 3.00 Å and 8 Nb at 3.10 Å", "Nb2": "3 Ge (1 at 2.65 and 2 at 2.71 Å), 2 Ga at 2.77 Å and 11 Nb at 2.87 to 3.65 Å", "Ga": "10 Nb (8 at 2.77 and 2 at 3.00 Å)", "Ge": "1 Ge at 2.54 Å and 8 Nb (2 at 2.61, 2 at 2.65 and 4 at 2.71 Å)"}, "shortest_distances_of_other_pairs_Å": {"Ga–Ge": 3.98}, "lowest_mixture_of_other_formulas": [{"formula": "Nb5Ge3", "space_group": "I4/mcm", "share_of_atoms": 0.5, "formation_energy_eV_per_atom": -0.555, "structure_is_from": "Alexandria"}, {"formula": "Nb5Ga2Ge", "space_group": "I4/mcm", "share_of_atoms": 0.5, "formation_energy_eV_per_atom": -0.477, "structure_is_from": "Alexandria"}], "energy_above_that_mixture_meV_per_atom": -5}, "structure": {"cell": {"a": 6.708, "c": 12.01}, "sites": [["Nb", "4c", 0, 0, 0], ["Nb", "16l", 0.1638, 0.6638, 0.1518], ["Ga", "4a", 0, 0, 0.25], ["Ge", "8h", 0.366, 0.866, 0]], "relaxed_in": "r²SCAN", "before_relaxation": {"source": "a calculated one from the Alexandria database", "space_group": "I4/mcm", "cell": {"a": 6.748, "c": 12.061}, "sites": [["Nb", "4c", 0, 0, 0], ["Nb", "16l", 0.1631, 0.6631, 0.1528], ["Ga", "4a", 0, 0, 0.25], ["Ge", "8h", 0.3651, 0.8651, 0]]}}, "notes_on_the_results": {"notes": ["Another structure of this formula, one built by analogy with a form of Nb₅GaSn₂, in space group I4/mcm too, lies 1 meV per atom below the crystal, which counts as a tie, and has nearly the same volume.", "No lower state came from starting with parallel spins.", "It has no gap, as the valence and conduction bands overlap, by at least 0.52 eV."]}, "run_times": {"relaxation_and_ground_state": ["The learned potential PET-MAD, first guess at the structure, which DFT may not use (16 atoms): 11 s on 4 vCPUs (AMD EPYC).", "r²SCAN single point, 5 runs (16 atoms): from 13 s (147 k-points, spin-polarised, light settings) to 38 s (392 k-points) on 4 vCPUs, summing to 1.9 min.", "r²SCAN relaxation, 2 runs (16 atoms): 12 s (128 k-points, 5 steps) and 19 s (392 k-points, 4 steps) on 16 vCPUs (Intel Xeon).", "r²SCAN single point with band energies, 4 runs (16 atoms, 200 k-points): from 12 s (bands at 39 k-points) to 37 s (bands at 308 k-points) on 16 vCPUs (Intel Xeon), summing to 89 s.", "Together these used 40 vCPU-minutes."]}}